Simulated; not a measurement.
{"step": "Al(EtCp)I2* → AlI2* + (EtCp)*", "abbreviations": {"EtCp": "ethylcyclopentadienyl, C7H9"}, "face": "Ni₂Al₃(10-11)", "about": "Part of a network of reactions for the thermal atomic layer deposition of Ni2Al3 on itself. The slab was cut from the crystal at rev-vdW-DF2's lattice (a = 4.023, c = 4.895 Å), and is 8.5 Å thick, with its lowest 56% of atoms held and Al outermost. In rev-vdW-DF2 it had the lowest surface energy of 27 endings of 9 low-index faces that aren't polar, each in its smallest cell, at chemical potentials midway between those of the film's equilibria with its two neighbouring solids. In rev-vdW-DF2's tests of this slab with Cl, CO and an adatom, a finer k-mesh than the energies' moved an energy of adsorption by up to 0.01 eV (0.9%), a wider cell (where the site was the same) by 0.01 eV (0.9%), and more held layers by 0.04 eV (2.9%), where the percentages are of those energies' mean size.", "method": "Plane-wave PAW DFT in our DFT code. rev-vdW-DF2 made the structures and vibrations, from starts that learned potentials proposed, and r²SCAN+rVV10, optB88-vdW and RPBE are single points on those structures. optB88-vdW is close kin to rev-vdW-DF2, so their agreement shows little, and RPBE has no dispersion, so it binds large fragments too weakly. A star marks what is adsorbed. Each fragment is alone in its cell on a clean face, where a film that grows is crowded and rough. Energies are electronic, with no zero-point energy unless they say so. The slab is Al96Ni48, with its lowest 80 atoms held, in a cell of 1.93 nm² by 27.5 Å, with a dipole correction. Its k-mesh is 2×2 shifted for structures and 3×3 for energies, which are extrapolated from a Gaussian smearing of 0.2 eV. Each energy had a search for lower electronic states. rev-vdW-DF2's also tested for a magnet, and the other methods have spin only where it found one. Wavenumbers are with the slab held still, so by the reduced mass the stretch of a bond to one of its atoms is too low, by up to about half where that atom is much the lighter. Reactants and products are each at their lowest found, and apart, from runs that aren't among those timed here. Free molecules and solids were relaxed in rev-vdW-DF2 too, in cells and meshes of their own, and each method has one cutoff for them and the slab. Atoms count as bonded within 1.22 times the sum of their covalent radii plus 0.1 Å, and hollows of different stacking aren't told apart.", "search": "The learned potential PET-MAD began 32 scans, and refined the lowest, which it also tried at 24 other places. Another learned potential climbed from 32 copies of the lowest tops. DFT tried 3 of the lowest paths, and a lower one may exist. Moves between sites and conformers are taken to be faster than the step. One calculator jumped between all these structures, which is the likely cause of any warning on its trajectory's energy.", "known_errors": ["Against 15 barriers of small molecules on Ru, Rh, Ir and NiAl, derived from measurements (three are those of functionals that match molecular beams, one of them RPBE), the mean absolute error was 0.41 eV (46% of the mean size) in rev-vdW-DF2, 0.50 (55%) in r²SCAN+rVV10, 0.35 (39%) in optB88-vdW and 0.16 (18%) in RPBE. On average rev-vdW-DF2 put the 7 from the gas 0.56 eV (77%) too low, the 5 splittings on the surface 0.29 eV (31%) too low and the 3 recombinations 0.28 eV (22%) too high. In rev-vdW-DF2, 29 differences between them of over 0.2 eV (0.87 on average) were 58% off, and 86% had the right sign. So rev-vdW-DF2 missed our pass mark (0.2 eV and 25%, with differences under 50% off and 85% right in sign). RPBE met it. Trends between faces are barely tested. No measured case had a halogen, a precursor or a large ligand, or was on Mo or a silicide.", "In all 26 whole reactions that were checked against tabulated enthalpies (of metal halides, carbonyls and RuO₄), all four methods put the way from the gaseous precursor to the film too far uphill, by a mean 1.6 to 1.9 eV a molecule (47% to 57% of the mean size). Their spread doesn't show this error, and how it's shared among the steps is unknown.", "A random 162 steps were searched again on PET-MAD alone, about three times as hard and from another seed. In rev-vdW-DF2 its top was over 0.1 eV lower (about 14% of a typical barrier) in 24, and that much higher in 11. Only 10 of the lower ones were converged saddles that lead to the products, and those were at most 0.5 eV lower.", "As a test of the program alone, VASP made r²SCAN+rVV10 single points on the same structures for 1099 steps of smaller fragments without spin. Its barriers differed from our DFT code's by a mean 0.004 eV (0.6% of their mean size), and by at most 0.03."], "outcome": "The top is a saddle that was converged on DFT's forces, with a negative curvature along its mode. DFT relaxations from its two sides gave the structures before and after it. Those could stop at 0.05 eV/Å, so either may be a shelf and no true minimum.", "top_above_the_reactants_eV": {"rev-vdW-DF2": 0.53, "r²SCAN+rVV10": 0.39, "optB88-vdW": 0.62, "RPBE": 0.63, "range": "0.24 eV, 44% of their mean size (0.23 eV without RPBE)"}, "top_above_the_free_molecule_eV": {"rev-vdW-DF2": -2.39, "r²SCAN+rVV10": -2.47, "optB88-vdW": -2.41, "RPBE": -0.59, "range": "1.88 eV, 96% of their mean size (0.08 eV without RPBE)", "signs": "agree"}, "reaction_energy_eV": {"rev-vdW-DF2": -0.23, "r²SCAN+rVV10": -0.15, "optB88-vdW": -0.28, "RPBE": -0.53, "range": "0.38 eV, 128% of their mean size (0.13 eV without RPBE)", "signs": "agree"}, "rates": {"about": "By transition-state theory, at kT/h over the highest in free energy of the top and the two sides, with no tunnelling, diffusion or count of equivalent paths. Where two fragments meet, a constant is per site, and is to be multiplied by both coverages. The adsorbate's atoms vibrate harmonically on a rigid slab, with imaginary modes and those under 50 cm⁻¹ raised to that, which understates the entropy of what is loosely bound.", "°C": [200, 300, 400], "forward": {"rev-vdW-DF2_zero_point_change_to_the_top_eV": 0.0, "rev-vdW-DF2_prefactor_over_the_top_at_300_°C_per_s": "2.0e+12", "log10_rate_constant_per_s": {"rev-vdW-DF2": [6.7, 7.7, 8.4], "r²SCAN+rVV10": [8.1, 8.9, 9.4], "optB88-vdW": [5.7, 6.9, 7.7], "RPBE": [5.6, 6.8, 7.6], "range": [2.5, 2.1, 1.8], "range_without_RPBE": [2.4, 2.0, 1.7]}}, "backward": {"rev-vdW-DF2_zero_point_change_to_the_top_eV": -0.01, "rev-vdW-DF2_prefactor_over_the_top_at_300_°C_per_s": "3.4e+12", "log10_rate_constant_per_s": {"rev-vdW-DF2": [4.5, 5.9, 6.9], "r²SCAN+rVV10": [6.8, 7.8, 8.5], "optB88-vdW": [3.0, 4.7, 5.8], "RPBE": [0.2, 2.4, 3.9], "range": [6.6, 5.4, 4.6], "range_without_RPBE": [3.8, 3.1, 2.7]}}, "from_the_gas": {"about": "Of an ideal gas that is trapped at every collision, and then either leaves or takes this step, on 15 sites a nm².", "collisions_per_site_and_s_at_10_Pa": [4200.0, 3800.0, 3500.0], "log10_chance_per_collision": {"rev-vdW-DF2": [0.0, 0.0, 0.0], "r²SCAN+rVV10": [0.0, 0.0, 0.0], "optB88-vdW": [0.0, 0.0, 0.0], "RPBE": [-0.2, -0.8, -1.5], "range": [0.2, 0.8, 1.5], "range_without_RPBE": [0.0, 0.0, 0.0]}}}, "in_rev-vdW-DF2": {"apart": {"Al(EtCp)I2*": "Al to 2 Al; C to 1 Al (×3); I to 1 Al (×2)", "AlI2*": "Al to 2 Al; I to 1 Al", "(EtCp)*": "C to 1 Al (×3)"}, "along_the_path": {"before": {"eV_against_the_top_on_the_structures_mesh": -0.03, "parting_Al1–C12_Å": 2.21, "bonded": "Al to 3 Al and 1 Ni; C to 1 Al (×3); I to 1 Al (×2)"}, "top": {"eV_against_the_top_on_the_structures_mesh": 0.0, "parting_Al1–C12_Å": 2.54, "bonded": "Al to 4 Al and 1 Ni; C to 1 Al (×4); I to 1 Al (×2)"}, "after": {"eV_against_the_top_on_the_structures_mesh": -0.38, "parting_Al1–C12_Å": 3.78, "bonded": "Al to 3 Al and 1 Ni; C to 1 Al (×4); I to 1 Al (×2)"}}, "at_the_top": {"bonds_to_the_slab_Å": {"Al1–Al(s)": [2.56, 2.72, 2.72, 2.86], "Al1–Ni(s)": [2.62], "C10–Al(s)": [2.11], "C12–Al(s)": [2.13], "C14–Al(s)": [2.06], "C16–Al(s)": [2.46], "I18–Al(s)": [3.02], "I19–Al(s)": [3.11]}, "own_bonds_Å": {"C2–C6": 1.52, "C6–C9": 1.5, "C9–C10": 1.46, "Al1–C12": 2.54, "C10–C12": 1.56, "C12–C14": 1.58, "C9–C16": 1.39, "C14–C16": 1.5, "Al1–I18": 2.64, "Al1–I19": 2.62}, "bader_charge_e": -2.13, "bader_charges_e": {"Al1": 1.34, "C2": 0.02, "C6": 0.04, "C9": -0.06, "C10": -0.53, "C12": -0.71, "C14": -0.56, "C16": -0.29, "I18": -0.7, "I19": -0.69}, "work_function_eV": {"clean": 3.88, "with_it": 3.85}, "d_band_centre_of_the_bonded_atoms_when_clean_eV": -2.23, "largest_move_of_a_slab_atom_Å": 0.31, "wavenumbers_cm-1": "61i 34 40 42 52 63 70 83 94 121 147 167 200 233 284 297 316 330 393 445 525 570 592 691 743 765 787 863 870 930 953 977 987 1041 1049 1070 1099 1135 1192 1205 1234 1261 1341 1365 1385 1443 1449 1481 2826 2852 2921 2932 2934 2984 2994 3015 3070", "structure_Å": "Al1 0.00 0.00 1.62; C2 5.11 -4.91 3.64; H3 5.37 -4.18 4.42; H4 5.85 -4.82 2.83; H5 5.20 -5.92 4.07; C6 3.69 -4.68 3.13; H7 2.96 -4.80 3.95; H8 3.42 -5.47 2.40; C9 3.42 -3.34 2.51; C10 2.08 -2.96 2.06; H11 1.25 -3.39 2.63; C12 2.09 -1.39 2.01; H13 1.67 -1.02 2.97; C14 3.63 -1.01 1.99; H15 3.85 -0.21 2.72; C16 4.32 -2.30 2.34; H17 5.34 -2.32 2.72; I18 0.91 2.06 3.00; I19 -1.53 -1.60 3.03; Ni(s) -0.21 0.17 -0.99; Al(s) 1.66 -1.00 -0.04; Al(s) -1.11 -1.83 -0.05; Al(s) 1.22 1.81 0.01; Al(s) -2.01 1.37 0.12; Al(s) 1.93 -3.71 0.09; Al(s) 4.27 -0.38 0.13; Al(s) 4.88 -3.24 0.14"}}, "notes": ["Whatever has over nine atoms other than H is in a wider cell than the rest. Each energy is taken against its own cell's clean slab.", "No barrier was sought between the gas and its adsorbed state."], "doubts": ["Some of these results are doubtful; see the notes after them."], "notes_on_the_results": {"doubts": ["Al(EtCp)I2* has a ring that lies on the slab, and holds its Al by only one carbon, so it's well on the way to splitting."]}, "run_times": ["a search for a fragment's poses with the learned potential PET-MAD (163 atoms): 1,568 s on 16 vCPUs (AMD EPYC).", "a search for a step's saddles with the learned potential PET-MAD (163 atoms): 5,091 s on 16 vCPUs (Intel Xeon).", "rev-vdW-DF2 search for a saddle and its ends in our DFT code, with the learned potential PET-MAD choosing the steps, 2 runs (163 atoms): 1,314 to 2,198 s each on 16 vCPUs (Intel Xeon).", "rev-vdW-DF2 relaxation of a slab in our DFT code (144 atoms): 128 s on 16 vCPUs (Intel Xeon).", "rev-vdW-DF2 single point on a slab in our DFT code, with a search for lower electronic states, 2 runs (144 atoms): 99 to 707 s each on 16 vCPUs (AMD EPYC, Intel Xeon).", "r²SCAN+rVV10 single point on a slab in our DFT code, with a search for lower electronic states, 2 runs (144 to 163 atoms): 380 to 429 s each on 16 vCPUs (AMD EPYC, Intel Xeon).", "optB88-vdW single point on a slab in our DFT code, with a search for lower electronic states, 2 runs (144 to 163 atoms): 102 to 126 s each on 16 vCPUs (AMD EPYC).", "RPBE single point on a slab in our DFT code, with a search for lower electronic states, 2 runs (144 to 163 atoms): 76 to 188 s each on 16 vCPUs (AMD EPYC, Intel Xeon).", "searches for saddles and their ends with a learned potential, and not DFT (163 atoms): 40 s on one shared H100.", "a run of our DFT code that needed more memory (163 atoms): 632 s on 16 vCPUs (Intel Xeon).", "rev-vdW-DF2 single point on a slab in our DFT code, with a search for lower electronic states (163 atoms): 350 s on 32 vCPUs (AMD EPYC).", "rev-vdW-DF2 force constants of an adsorbate by finite differences in our DFT code, 4 runs (163 atoms): 965 to 2,255 s each on 16 vCPUs (AMD EPYC, Intel Xeon)."]}